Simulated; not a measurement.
{"formula": "Ca3Au8Sb", "space_group": "R3m", "property": "plasma frequency and Fermi velocity", "method": {"name": "r²SCAN", "program": "The DFT code and BoltzTraP2 26.3.1", "known_error": "In our tests on 28 metals, its plasma frequencies missed the measured ones by 13% in the median and were mostly too high, most of all in the magnets Fe and FeSn, at 1.7 and 2.6 times the measured."}, "notes": ["BoltzTraP2 interpolated the bands from 663 irreducible k-points. The sums over the Fermi surface are at 300 K, without spin–orbit coupling. The plasma frequency is Drude's, unscreened. All electrons are taken to have one mean free path λ, which isn't calculated. Correlations that make electrons heavier are left out."], "values": {"plasma_frequency_eV": 3.1, "rms_fermi_velocity_1e5_m_per_s": 4.82, "resistivity_times_mean_free_path_1e-16_ohm_m2": 26.7, "lowest_plasma_frequency_eV": 2.34, "highest_plasma_frequency_eV": 3.42, "resistivity_times_mean_free_path_along_best_axis_1e-16_ohm_m2": 23.1, "resistivity_times_mean_free_path_along_worst_axis_1e-16_ohm_m2": 38.7}, "structure": {"cell": {"a": 5.6, "c": 27.998}, "sites": [["Ca", "3a", 0, 0, 0], ["Ca", "3a", 0, 0, 0.1297], ["Ca", "3a", 0, 0, 0.5161], ["Au", "3a", 0, 0, 0.32], ["Au", "3a", 0, 0, 0.8192], ["Au", "9b", 0.1648, 0.8352, 0.4057], ["Au", "9b", 0.1687, 0.8313, 0.9], ["Sb", "3a", 0, 0, 0.6364]], "relaxed_in": "r²SCAN", "starting_structure": "a calculated one from the Alexandria database"}, "ground_state": {"method": "r²SCAN", "program": "dft", "energy_above_hull_meV_per_atom": 104, "magnetic_order": "none"}, "notes_on_the_results": {"notes": ["The plasma frequency is 3.42 eV in the ab plane and 2.34 along c, with a root mean square of 3.10. On their own k-mesh, these sums have 0.33 states per eV and atom at the Fermi level.", "The resistivity times λ is 23.1 × 10⁻¹⁶ Ω m² in the ab plane and 38.7 along c, with a harmonic mean of 26.7."]}, "run_times": {"this_property": ["r²SCAN single point with band energies (12 atoms, 196 k-points, bands at 42 k-points): 68 s on 4 vCPUs (Intel Xeon).", "r²SCAN single point with band energies, 6 runs (12 atoms, 196 k-points): from 26 s (bands at 98 k-points) to 1.8 min (bands at 320 k-points) on 16 vCPUs (Intel Xeon), summing to 6.7 min.", "BoltzTraP2, band interpolation and Boltzmann transport, 4 runs (12 atoms, 6 bands): from 3 s (42 irreducible k-points) to 4 s (663 irreducible k-points) on 4 vCPUs (AMD EPYC), summing to 14 s.", "Together these used 1.9 vCPU-hours."]}}